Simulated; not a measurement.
{"material": "monolayer SnSe₂ on Nb(110)", "family": "contacts to monolayer semiconductors", "design": {"channel": "SnSe2", "contact": "Nb", "face": null}, "system": "monolayer SnSe₂ on Nb(110)", "channel": "SnSe₂", "contact": "Nb", "contact_structure": "bcc", "contact_face": "(110)", "method": "One unstrained sheet on a slab of the contact, relaxed in r²SCAN+rVV10 by our DFT code, with 0.1 eV of Gaussian smearing, from a structure that the learned potential PET-MAD had chosen and relaxed. The free sheet's HSE06 band edges, with spin–orbit shifts from r²SCAN in VASP, are placed by the electrostatic potential at the sheet's innermost atoms. The values are the cells' weighted mean.", "check_against_measurements": {"summary": "Against published spectra of 18 monolayers on clean conductors (such as those of Bruix et al.), hole barriers were 0.20 eV off (root mean square, and 0.64 at worst), and the change from one channel to another 0.13 eV off, while three monolayer transistors' electron barriers (Xing et al. and Liu et al.) were 0.16 to 0.63 eV under the calculated ones. The change from one contact to another is much less sure: in those spectra it was 0.23 eV off, no better than predicting no change (0.20), and in devices, mostly of thicker flakes that were calculated as one sheet, it was 0.34 eV off against 0.42, a gain that rests on one laboratory's series, with only 5 of 14 large calculated changes measured at half their size or more. One more measured contact gave no result, as its relaxation didn't settle. A later comparison, with one spectrum each of MoSSe, WSSe, PtTe₂, phosphorene, arsenene and PbI₂ (such as that of Sakano et al.), was worse: their hole barriers were 0.38 eV off (0.73 for phosphorene), and a change of channel 0.41 eV, against 0.73 for predicting none. Beyond those, only the dichalcogenides of Mo and W, PtSe₂, InSe and GaSe were compared. The other properties, the metallic compounds and most of the other contacts weren't.", "properties": {"electron barrier": {"bar": "missed, with an error of 0.23 eV in a change of contact in spectra, against 0.20 for predicting no change, though it met the bar in devices and, over all the spectra, for a change of channel", "least_change_taken_as_resolved": "0.45 eV"}, "hole barrier": {"bar": "missed, with an error of 0.23 eV in a change of contact in spectra, against 0.20 for predicting no change, though it met the bar in devices and, over all the spectra, for a change of channel", "least_change_taken_as_resolved": "0.45 eV"}}, "failed": {"a barrier's change between two contacts, against spectra": "an error in a change of 0.23 eV, against a bar of 0.40 and 0.20 for predicting no change, though it beat that against devices"}}, "limits": "This is an ideal, clean and static contact to an undoped sheet, unlike a metal that is evaporated straight onto one. The free sheet's edges are moved rigidly, which leaves out the contact's screening of the gap and the mixing of their states. Barriers read from transistors can be far lower. Only pure Fe, Co and Ni have spin, and no charge density wave is looked for, though a contact's free top layer can relax into one. The sheet can shift one thin slab's work function by up to about 0.3 eV.", "caution": "Some of these results are doubtful; see the notes after them.", "definitions": "The electron barrier is the sheet's conduction edge less the Fermi level, and the hole barrier the Fermi level less its valence edge. The spacing is between the two facing planes of atoms. The work of separation parts the two without letting either relax.", "free_sheet": {"structure": "1T", "lattice_A": [3.816, 3.816], "ionisation_energy_eV": 6.482, "electron_affinity_eV": 5.047}, "values": {"electron_barrier_eV": 0.634, "hole_barrier_eV": 0.801, "work_function_of_slab_underside_eV": 4.625, "vacuum_level_change_on_adding_sheet_eV": 1.028, "rigid_work_of_separation_J_per_m2": 6.092, "spacing_between_outer_planes_A": 1.879}, "cells": [{"contact_thickness": "4 planes", "contact_strains": [0.0237, 0.003], "area_A2": 63.06, "weight": 0.5, "values": {"electron_barrier_eV": 0.619, "hole_barrier_eV": 0.816, "work_function_of_slab_underside_eV": 4.636, "vacuum_level_change_on_adding_sheet_eV": 1.0, "rigid_work_of_separation_J_per_m2": 6.057, "spacing_between_outer_planes_A": 1.877}, "largest_force_eV_per_A": 0.038, "structure_from_learned_potential": {"cell_A": [[0.0, 6.61, 0.0], [-9.54, -3.305, 0.0], [0.0, 0.0, 27.525]], "symbols": ["Sn", "Se", "Se", "Sn", "Se", "Se", "Sn", "Se", "Se", "Sn", "Se", "Se", "Sn", "Se", "Se", "Nb", "Nb", "Nb", "Nb", "Nb", "Nb", "Nb", "Nb", "Nb", "Nb", "Nb", "Nb", "Nb", "Nb", "Nb", "Nb", "Nb", "Nb", "Nb", "Nb", "Nb", "Nb", "Nb", "Nb", "Nb", "Nb", "Nb", "Nb", "Nb", "Nb", "Nb", "Nb"], "positions_A": [[-7.595, 5.068, 18.838], [-7.673, 7.331, 20.284], [-6.334, 6.617, 15.756], [-3.927, 5.146, 18.915], [-3.812, 7.31, 20.525], [-2.673, 6.54, 15.759], [-5.645, 8.451, 18.912], [-5.768, 10.615, 20.521], [-3.199, 9.926, 15.759], [-0.021, 5.118, 18.698], [-0.018, 7.28, 20.32], [2.686, 6.536, 15.761], [-1.982, 8.375, 18.842], [-1.905, 10.636, 20.293], [0.006, 8.497, 15.677], [-7.21, -1.633, 13.949], [-4.644, -0.036, 13.84], [-7.145, 1.604, 13.884], [0.0, -0.048, 13.969], [-2.325, 1.677, 13.948], [-4.889, 3.269, 13.846], [0.003, 3.429, 13.723], [-2.388, 4.912, 13.883], [-7.155, 3.305, 11.551], [-4.77, -1.652, 11.551], [-7.155, 0.0, 11.551], [0.0, 4.957, 11.551], [-2.385, 0.0, 11.551], [-4.77, 1.652, 11.551], [0.0, 1.652, 11.551], [-2.385, 3.305, 11.551], [-7.155, 1.652, 9.204], [-4.77, 3.305, 9.204], [-7.155, -1.652, 9.204], [0.0, 3.305, 9.204], [-2.385, 4.957, 9.204], [-4.77, 0.0, 9.204], [0.0, 0.0, 9.204], [-2.385, 1.652, 9.204], [-7.155, 0.0, 7.0], [-4.77, 1.652, 7.0], [-7.155, 3.305, 7.0], [0.0, 1.652, 7.0], [-2.385, 3.305, 7.0], [-4.77, -1.652, 7.0], [0.0, 4.957, 7.0], [-2.385, 0.0, 7.0]]}, "structure_after_dft": {"cell_A": [[0.0, 6.61, 0.0], [-9.54, -3.305, 0.0], [0.0, 0.0, 27.525]], "symbols": ["Sn", "Se", "Se", "Sn", "Se", "Se", "Sn", "Se", "Se", "Sn", "Se", "Se", "Sn", "Se", "Se", "Nb", "Nb", "Nb", "Nb", "Nb", "Nb", "Nb", "Nb", "Nb", "Nb", "Nb", "Nb", "Nb", "Nb", "Nb", "Nb", "Nb", "Nb", "Nb", "Nb", "Nb", "Nb", "Nb", "Nb", "Nb", "Nb", "Nb", "Nb", "Nb", "Nb", "Nb", "Nb"], "positions_A": [[-7.606, 4.97, 18.84], [-7.668, 7.247, 20.276], [-6.537, 6.644, 15.732], [-3.916, 5.048, 18.883], [-3.799, 7.213, 20.497], [-2.955, 6.57, 15.723], [-5.638, 8.354, 18.886], [-5.752, 10.519, 20.499], [-3.0, 9.939, 15.732], [-0.004, 5.045, 18.67], [-0.006, 7.169, 20.349], [2.965, 6.58, 15.726], [-1.944, 8.271, 18.838], [-1.885, 10.551, 20.271], [0.002, 8.28, 15.614], [-7.213, -1.651, 13.862], [-4.76, -0.003, 13.855], [-7.161, 1.651, 13.826], [0.001, -0.085, 13.784], [-2.325, 1.653, 13.862], [-4.776, 3.302, 13.852], [0.0, 3.39, 13.764], [-2.378, 4.948, 13.824], [-7.155, 3.305, 11.535], [-4.77, -1.652, 11.535], [-7.155, 0.0, 11.535], [0.0, 4.957, 11.535], [-2.385, 0.0, 11.535], [-4.77, 1.652, 11.535], [0.0, 1.652, 11.535], [-2.385, 3.305, 11.535], [-7.155, 1.652, 9.25], [-4.77, 3.305, 9.25], [-7.155, -1.652, 9.25], [0.0, 3.305, 9.25], [-2.385, 4.957, 9.25], [-4.77, 0.0, 9.25], [0.0, 0.0, 9.25], [-2.385, 1.652, 9.25], [-7.155, 0.0, 7.07], [-4.77, 1.652, 7.07], [-7.155, 3.305, 7.07], [0.0, 1.652, 7.07], [-2.385, 3.305, 7.07], [-4.77, -1.652, 7.07], [0.0, 4.957, 7.07], [-2.385, 0.0, 7.07]]}}, {"contact_thickness": "5 planes", "contact_strains": [0.0237, 0.003], "area_A2": 63.06, "weight": 0.5, "values": {"electron_barrier_eV": 0.648, "hole_barrier_eV": 0.787, "work_function_of_slab_underside_eV": 4.613, "vacuum_level_change_on_adding_sheet_eV": 1.055, "rigid_work_of_separation_J_per_m2": 6.126, "spacing_between_outer_planes_A": 1.88}, "largest_force_eV_per_A": 0.04, "structure_from_learned_potential": {"cell_A": [[0.0, 6.61, 0.0], [-9.54, -3.305, 0.0], [0.0, 0.0, 29.812]], "symbols": ["Sn", "Se", "Se", "Sn", "Se", "Se", "Sn", "Se", "Se", "Sn", "Se", "Se", "Sn", "Se", "Se", "Nb", "Nb", "Nb", "Nb", "Nb", "Nb", "Nb", "Nb", "Nb", "Nb", "Nb", "Nb", "Nb", "Nb", "Nb", "Nb", "Nb", "Nb", "Nb", "Nb", "Nb", "Nb", "Nb", "Nb", "Nb", "Nb", "Nb", "Nb", "Nb", "Nb", "Nb", "Nb", "Nb", "Nb", "Nb", "Nb", "Nb", "Nb", "Nb", "Nb"], "positions_A": [[-14.316, 1.826, 20.973], [-14.312, 3.978, 22.61], [-11.624, 3.23, 18.051], [-10.397, 1.853, 21.192], [-10.52, 4.01, 22.812], [-7.97, 3.316, 18.051], [-12.347, 5.07, 21.128], [-12.428, 7.342, 22.558], [-11.101, 6.616, 18.046], [-6.734, 1.763, 21.125], [-6.661, 4.033, 22.562], [-4.763, 1.887, 17.973], [-8.69, 5.15, 21.192], [-8.57, 7.313, 22.804], [-7.44, 6.538, 18.05], [-7.156, -1.7, 16.174], [-4.769, -0.048, 16.262], [-7.093, 1.676, 16.241], [-0.117, -0.038, 16.134], [-2.441, 1.672, 16.239], [-4.768, 3.426, 16.014], [0.127, 3.267, 16.127], [-2.377, 4.907, 16.174], [-7.155, 3.305, 13.857], [-4.77, -1.652, 13.857], [-7.155, 0.0, 13.857], [0.0, 4.957, 13.857], [-2.385, 0.0, 13.857], [-4.77, 1.652, 13.857], [0.0, 1.652, 13.857], [-2.385, 3.305, 13.857], [-7.155, 1.652, 11.533], [-4.77, 3.305, 11.533], [-7.155, -1.652, 11.533], [0.0, 3.305, 11.533], [-2.385, 4.957, 11.533], [-4.77, 0.0, 11.533], [0.0, 0.0, 11.533], [-2.385, 1.652, 11.533], [-7.155, 0.0, 9.197], [-4.77, 1.652, 9.197], [-7.155, 3.305, 9.197], [0.0, 1.652, 9.197], [-2.385, 3.305, 9.197], [-4.77, -1.652, 9.197], [0.0, 4.957, 9.197], [-2.385, 0.0, 9.197], [-7.155, -1.652, 7.0], [-4.77, 0.0, 7.0], [-7.155, 1.652, 7.0], [0.0, 0.0, 7.0], [-2.385, 1.652, 7.0], [-4.77, 3.305, 7.0], [0.0, 3.305, 7.0], [-2.385, 4.957, 7.0]]}, "structure_after_dft": {"cell_A": [[0.0, 6.61, 0.0], [-9.54, -3.305, 0.0], [0.0, 0.0, 29.812]], "symbols": ["Sn", "Se", "Se", "Sn", "Se", "Se", "Sn", "Se", "Se", "Sn", "Se", "Se", "Sn", "Se", "Se", "Nb", "Nb", "Nb", "Nb", "Nb", "Nb", "Nb", "Nb", "Nb", "Nb", "Nb", "Nb", "Nb", "Nb", "Nb", "Nb", "Nb", "Nb", "Nb", "Nb", "Nb", "Nb", "Nb", "Nb", "Nb", "Nb", "Nb", "Nb", "Nb", "Nb", "Nb", "Nb", "Nb", "Nb", "Nb", "Nb", "Nb", "Nb", "Nb", "Nb"], "positions_A": [[-14.31, 1.823, 20.949], [-14.311, 3.952, 22.625], [-11.542, 3.259, 17.994], [-10.398, 1.836, 21.165], [-10.515, 3.997, 22.783], [-7.929, 3.329, 18.011], [-12.366, 5.056, 21.12], [-12.429, 7.334, 22.554], [-11.152, 6.638, 18.011], [-6.717, 1.749, 21.121], [-6.652, 4.029, 22.552], [-4.769, 1.819, 17.897], [-8.683, 5.142, 21.163], [-8.566, 7.302, 22.786], [-7.534, 6.561, 17.993], [-7.155, -1.686, 16.102], [-4.77, -0.064, 16.136], [-7.109, 1.689, 16.141], [-0.078, -0.014, 16.103], [-2.431, 1.691, 16.144], [-4.77, 3.407, 15.979], [0.078, 3.289, 16.101], [-2.385, 4.927, 16.103], [-7.155, 3.305, 13.8], [-4.77, -1.652, 13.8], [-7.155, 0.0, 13.8], [0.0, 4.957, 13.8], [-2.385, 0.0, 13.8], [-4.77, 1.652, 13.8], [0.0, 1.652, 13.8], [-2.385, 3.305, 13.8], [-7.155, 1.652, 11.565], [-4.77, 3.305, 11.565], [-7.155, -1.652, 11.565], [0.0, 3.305, 11.565], [-2.385, 4.957, 11.565], [-4.77, 0.0, 11.565], [0.0, 0.0, 11.565], [-2.385, 1.652, 11.565], [-7.155, 0.0, 9.26], [-4.77, 1.652, 9.26], [-7.155, 3.305, 9.26], [0.0, 1.652, 9.26], [-2.385, 3.305, 9.26], [-4.77, -1.652, 9.26], [0.0, 4.957, 9.26], [-2.385, 0.0, 9.26], [-7.155, -1.652, 7.089], [-4.77, 0.0, 7.089], [-7.155, 1.652, 7.089], [0.0, 0.0, 7.089], [-2.385, 1.652, 7.089], [-4.77, 3.305, 7.089], [0.0, 3.305, 7.089], [-2.385, 4.957, 7.089]]}}], "notes_on_the_results": {"notes": ["a bond in the sheet has changed by over 10%, so the barriers only say where the free sheet's edges would lie"]}, "run_times": ["starting structure from the learned potential PET-MAD, 2 runs (47 to 55 atoms): 61 to 65 s each on 16 vCPUs (AMD EPYC).", "r²SCAN+rVV10 relaxation in our DFT code, 2 runs (47 to 55 atoms): 314 to 541 s each on 16 vCPUs (AMD EPYC, Intel Xeon).", "r²SCAN+rVV10 single point in our DFT code, 2 runs (47 to 55 atoms): 200 to 373 s each on 16 vCPUs (Intel Xeon).", "r²SCAN+rVV10 single points on the whole and its two parts in our DFT code, 2 runs (47 to 55 atoms): 115 to 117 s each on 16 vCPUs (AMD EPYC)."]}